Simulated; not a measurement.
{"formula": "MnAu8Zn6", "space_group": "R-3", "property": "altermagnetism and spin splitting", "method": {"name": "r²SCAN", "program": "dft", "known_error": "Its classing of a given order agreed with a second analysis for all 137 antiferromagnets in our tests, so it is as sure as the calculated order and structure."}, "notes": ["In the calculated order, spins are opposed in all of the Mn–Mn pairs at 6.86 Å and in none at 7.59 Å. The real crystal's pattern can be another.", "The values leave out spin–orbit coupling.", "The remaining notes are on the crystal's structure and ground state.", "r²SCAN can give a metal moments that are too large, or that the real one lacks, and can choose the wrong order."], "values": {"is_altermagnet": false, "largest_spin_moment_within_a_sphere_μB": 4.27}, "structure": {"cell": {"a": 7.589, "c": 15.845}, "sites": [["Mn", "3a", 0, 0, 0], ["Au", "6c", 0, 0, 0.201], ["Au", "18f", -0.002, 0.3714, 0.2264], ["Zn", "18f", 0.0201, 0.7014, 0.2801]], "relaxed_in": "r²SCAN", "starting_structure": "a calculated one from the Alexandria database"}, "ground_state": {"method": "r²SCAN", "program": "dft", "energy_above_hull_meV_per_atom": 75, "magnetic_order": "antiferromagnetic"}, "notes_on_the_results": {"notes": ["It isn't an altermagnet, since a translation takes one spin's atoms to the other's, which makes the two spins' bands the same at every k-point. None of the orders that were searched is one."]}}